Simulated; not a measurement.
{"formula": "NiPtCuSn", "space_group": "F-43m", "property": "plasma frequency and Fermi velocity", "method": {"name": "r²SCAN", "program": "The DFT code and BoltzTraP2 26.3.1", "known_error": "In our tests on 28 metals, its plasma frequencies missed the measured ones by 13% in the median and were mostly too high, most of all in the magnets Fe and FeSn, at 1.7 and 2.6 times the measured."}, "notes": ["BoltzTraP2 interpolated the bands from 120 irreducible k-points. The sums over the Fermi surface are at 300 K, without spin–orbit coupling. The plasma frequency is Drude's, unscreened. All electrons are taken to have one mean free path λ, which isn't calculated. Correlations that make electrons heavier are left out."], "values": {"plasma_frequency_eV": 6.98, "rms_fermi_velocity_1e5_m_per_s": 7.64, "resistivity_times_mean_free_path_1e-16_ohm_m2": 7.77}, "structure": {"cell": {"a": 6.139}, "sites": [["Ni", "4a", 0, 0, 0], ["Pt", "4b", 0.5, 0.5, 0.5], ["Cu", "4c", 0.25, 0.25, 0.25], ["Sn", "4d", 0.75, 0.75, 0.75]], "relaxed_in": "r²SCAN", "starting_structure": "a calculated one from the Open Quantum Materials Database"}, "ground_state": {"method": "r²SCAN", "program": "dft", "energy_above_hull_meV_per_atom": 114, "magnetic_order": "none"}, "notes_on_the_results": {"notes": ["On their own k-mesh, these sums have 0.46 states per eV and atom at the Fermi level."]}, "run_times": {"this_property": ["r²SCAN single point with band energies, 3 runs (4 atoms, 9×9×9 k-mesh): from 8 s (bands at 56 k-points) to 16 s (bands at 320 k-points) on 4 vCPUs, summing to 35 s.", "BoltzTraP2, band interpolation and Boltzmann transport, 2 runs (4 atoms, 3 bands): 9 s (56 irreducible k-points) and 9 s (120 irreducible k-points) on 4 vCPUs (AMD EPYC).", "Together these used 3.5 vCPU-minutes."]}}